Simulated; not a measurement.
{"formula": "ZnInGaO4", "space_group": "R3m", "property": "point defect", "of": {"defect": "interstitial O"}, "method": {"name": "DD-RSH-CAM supercell at one k-point, with the atoms relaxed from where r²SCAN left them after a search in PBEsol, and corrected for its size, with r²SCAN's changes of energy in a larger supercell of 175 atoms", "program": "VASP 6.6.1, with our DFT code for the band gap and the permittivities, and pydefect 0.10.1 for the correction", "known_error": "This sort of defect wasn't checked systematically, but donors' levels deeper than 0.1 eV were 0.4 eV from measured ones on average, and anion vacancies' 0.2 eV; those tests had no larger supercell and no relaxation in the hybrid. This method failed a later check on impurities of many sorts, though it would have passed without the cases in Ge. It missed 6 of 24 measured levels, and we allowed at most a fifth. With each missed one put at a band edge, it was off by 19% of the gap on average, and a guess of mid-gap by 28%. That leaves out 82 more, which it hadn't settled or hadn't been run for. Of the 17 in hosts other than Ge it missed 3, and was off by 14%, against that guess's 25%."}, "notes": ["Charges from +2 to −2 were calculated, in a supercell of 63 atoms whose images lie 9.9 Å apart. There, at one mean-value k-point, away from Γ, VASP relaxed 39 defect structures with PBEsol, and then, with r²SCAN, the best at each charge that the defect held. A relaxation stops, often at its first step in the second functional, once it is predicted to gain under 4 meV more in the first or 8 meV in the second, and that gain is counted. One that runs out of steps may have up to 50 meV left. The size correction (after Kumagai and Oba) uses a static permittivity of 9.4 to 13.0 by axis.", "Each charge's spin was chosen in PBEsol, at a k-point that splits degenerate levels, so a higher one may be the true one. Only its likeliest places were calculated, so a lower one may have been missed. Only the nearest neighbours are listed, so longer bonds may be left out.", "In our tests on nine oxides of Zn, Cd or main-group metals, DD-RSH-CAM's gap was always wider than the measured one, by 0.7 eV on average. So this gap may be too wide, and levels may lie nearer one edge or both than is given.", "The remaining notes are on the crystal's structure and ground state.", "The gap of an oxide of Zn, Cd, In or tetravalent Sn in r²SCAN is often half the real one."], "structure": {"cell": {"a": 3.311, "c": 25.764}, "sites": [["Zn", "3a", 0, 0, 0], ["In", "3a", 0, 0, 0.2157], ["Ga", "3a", 0, 0, 0.4316], ["O", "3a", 0, 0, 0.0977], ["O", "3a", 0, 0, 0.3553], ["O", "3a", 0, 0, 0.5074], ["O", "3a", 0, 0, 0.9235]], "relaxed_in": "r²SCAN", "starting_structure": "a calculated one from the Materials Project"}, "values": {"host_band_gap_eV": 4.47, "stable_charges": null, "transition_levels": [{"charges": "+1/0", "above_valence_band_eV": 2.19, "below_conduction_band_eV": 2.28}, {"charges": "0/-2", "above_valence_band_eV": 3.83, "below_conduction_band_eV": 0.64}], "capture_of_a_carrier": {"charge_before": 1, "captures": "electron", "zero_phonon_line_eV": 2.28, "relaxation_energy_eV": 1.64, "mean_phonon_energy_meV": 107, "huang_rhys_factor": 15.3, "classical_barrier_to_nonradiative_capture_eV": 0.06, "emission_peak_if_radiative_eV": null, "emission_width_at_300_K_eV": null}}, "ground_state": {"method": "r²SCAN", "program": "our DFT code", "energy_above_hull_meV_per_atom": 22, "magnetic_order": "none"}, "notes_on_the_results": {"notes": ["VASP then relaxed the perfect cell and six of the defect's structures in DD-RSH-CAM, on the same lattice. The perfect cell's atoms moved by up to 0.02 Å, which gained 0.05 eV, and the defect's structures were given the same moves beforehand. The valence-band top is the perfect cell's highest level, moved by r²SCAN's step from its k-point to the true top. The gap of 4.47 eV is DD-RSH-CAM's by our DFT code on r²SCAN's structure, plus the 0.05 eV by which relaxing widened it at the cell's k-point. DD-RSH-CAM's share of exact exchange falls from 100% at short range to 24% at long range, which is the inverse of the crystal's electronic permittivity, and is half way between at 0.3 Å.", "With r²SCAN, VASP also relaxed the states that are stable or nearly so in a larger supercell, of 175 atoms whose images lie 12.8 Å apart, and corrected them likewise. That changed their energies by −0.17 eV at +1, −0.11 eV at 0, −0.14 eV at −1 and −0.27 eV at −2. DD-RSH-CAM wasn't run in that cell, and its energies at those charges are given the same changes.", "The charge +2 wasn't run in the larger supercell, and so has no change. With the nearest other charge's change instead, some of the results would differ. That leaves the list of stable charges unsettled.", "As the Fermi level rises through the gap, the defect's charge seems to go from +1 to 0, then −2. (+1/0) lies 2.19 eV above the valence-band top and 2.28 eV below the conduction-band bottom. (0/−2) lies 3.83 eV above the valence-band top and 0.64 eV below the conduction-band bottom. It takes more than one electron at once (negative U), and there the charge −1 lies 0.74 eV higher.", "Counting from the valence-band top, the study from r²SCAN's energies, in HSE06's gap of 3.0 eV, has (+1/0) at 1.23 eV; (0/−2) at 2.61 eV. That puts (+1/0) 1.78 eV and (0/−2) 0.40 eV below HSE06's conduction-band bottom.", "At a charge of −2, it has 3 Ga at 1.82 Å. At a charge of 0, it has 1 O at 1.41 Å. At a charge of +1, with one unpaired electron and 90% of the atoms' spin on two O, it has 1 O at 1.29 Å.", "At a charge of +2 it can rearrange, but the best such structure that was found misses being stable by 0.14 eV where it comes nearest: it has 2 O at 1.42 Å.", "The defect's own relaxation in DD-RSH-CAM gained 3.82 eV at +2, 0.26 eV at +1, 0.11 eV at 0, 0.07 eV at −1 and 0.09 eV at −2.", "At a charge of +1 the defect can capture an electron from the conduction-band bottom, which frees 2.28 eV. The atoms then move, by 2.6 amu^½ Å in mass-weighted distance, and give 1.64 eV to phonons, so the emission peaks at 0.64 eV. Of that relaxation, 0.36 eV is the correction for the cell's size, mostly for the ions' polarisation beyond it. The motion and its forces are only those within the cell. By the forces that set off that motion, the phonons' mean energy is 107 meV, and so the Huang–Rhys factor is 15. That makes the band 0.98 eV wide at half its height in the cold, and 1.00 eV at 300 K. The two states' parabolas cross 0.06 eV up, which is the classical barrier to capture without light. Any error in DD-RSH-CAM's gap passes into these energies. Stiff modes rule the phonons' mean energy, so the Huang–Rhys factor is a lower bound. By these energies so much of what the capture frees goes to phonons that it would hardly give light, so its peak and width are only for information. This hybrid's light wasn't checked against measurement."]}, "run_times": {"this_property": ["Our DFT code, r²SCAN DFPT permittivity and Born charges with their ground state (7 atoms, 256 k-points, 256-point k-mesh for the density and further k-points of its own for the field's response): 12 s on 16 vCPUs (AMD EPYC).", "Our DFT code, RPA@r²SCAN dielectric matrix at one q-point with its ground state (7 atoms, 16 k-points, 732 empty bands, 150 eV screening cutoff): 9 s on 4 vCPUs (AMD EPYC).", "Our DFT code, DD-RSH-CAM single point (7 atoms, 121 k-points): 15 s on 16 vCPUs (AMD EPYC).", "Our DFT code, DD-RSH-CAM's screened stand-in single point with band energies (7 atoms, 121 k-points, bands at 3 k-points): 36 s on 16 vCPUs (AMD EPYC).", "Our DFT code, r²SCAN single point (7 atoms, 121 k-points): 4 s on 4 vCPUs (AMD EPYC).", "Our DFT code, HSE06 single point with band energies (7 atoms, 121 k-points, bands at 3 k-points): 31 s on 16 vCPUs (AMD EPYC).", "Our DFT code, r²SCAN single point with band energies (7 atoms, 432 k-points, bands at 4 k-points): 5 s on 4 vCPUs (AMD EPYC).", "Our DFT code, r²SCAN DFPT Γ-point phonons, permittivity and Born charges with their ground state (7 atoms, 256 k-points, 256-point k-mesh for the density and further k-points of its own for the field's response): 15 s on 16 vCPUs (AMD EPYC).", "pydefect, finite-size charge corrections, 48 runs: 2 to 4 s each on 4 vCPUs, summing to 2.3 min.", "Its runs, timed or not, include those on the perfect crystal, and the semilocal search for the defect's structures."]}}